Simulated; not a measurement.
{"formula": "HoTiSi", "space_group": "P4/nmm", "property": "optical response and colour of a metal", "method": {"name": "r²SCAN", "program": "our DFT code", "known_error": "In our tests on 21 metals, its reflectance near 633 nm missed the measured one by 4 percentage points in the median, but by 19 to 28 in copper, TiN and AuAl₂, and in an earlier test by 38 in VN."}, "notes": ["The spectrum is that of independent particles, without local fields or spin–orbit coupling. The free electrons' damping isn't calculated, but taken as 0.1 eV. The transitions between bands are smeared by 0.1 eV, and their lifetimes, which would smooth peaks and dips, are left out.", "A reflectance is a flat surface's at normal incidence, and the colour is that of its mirror reflection in daylight. They and ε are means over polarisations. The film is free-standing and has that mean ε, and the sunlight is AM1.5G. The sphere is far smaller than the wavelength, and a value for a range is a mean over photon energy. The dip is the lowest clear local minimum from 390 to 750 nm, and its place is only rough.", "These are the figures of the magnetic order that is given, and can change much with that order. The plasma energy and colour can be far off if the moments are false. The 4f electrons of Ho are held in the core, so every transition from or to them is missing.", "The lowest plasmon is taken as the first energy at which ε₁ rises through zero with an ε₂ under 2, or under 5 if that zero is sharp. The strongest peak of energy loss can lie far higher. Over 8 eV ε₁ often grazes zero, so the plasmon can be many eV wide, and another zero could have counted. Its energy hasn't been tested against measurement.", "The remaining notes are on the crystal's structure and ground state.", "Ho is calculated as trivalent, with its 4f electrons held in the core, so their moment and levels are left out. Its PAW file is pslibrary's, regenerated with an added f projector that was set by agreement with VASP.", "r²SCAN can give a metal moments that are too large, or that the real one lacks, and can choose the wrong order."], "values": {"unscreened_plasma_energy_of_free_electrons_eV": 2.82, "least_unscreened_plasma_energy_over_polarisations_eV": 1.8, "polarisation_of_plasmon_and_onset": "across c", "lowest_plasmon_eV": 15.63, "interband_onset_eV": null, "reflectance_percent": {"450 nm": 53, "550 nm": 47, "633 nm": 48, "650 nm": 47}, "permittivity_at_633_nm": {"ε1": 10, "ε2": 19}, "dip_in_reflectance": {"wavelength_nm": 720, "reflectance_percent": 42}, "interband_ε2": {"0.5 eV": 19, "0.75 eV": 19, "1 eV": 19, "1.25 eV": 24, "1.5 eV": 17, "2 eV": 20, "3 eV": 12, "5 eV": 6.6}, "colour_CIELAB": {"L*": 75, "a*": 2, "b*": -4, "C*": 4}, "sunlight_absorbed_by_an_opaque_piece_percent": 51, "daylight_through_a_10_nm_film_percent": 24, "width_of_hyperbolic_range_eV": 0.0, "absorption_of_a_small_sphere_in_water_um2_per_um3": {"400 to 700 nm": 14, "700 to 1350 nm": 5.6}, "mean_interband_ε2_from_800_to_2500_nm": 20}, "structure": {"origin_choice": 2, "cell": {"a": 4.002, "c": 7.605}, "sites": [["Ho", "2c", 0.25, 0.25, 0.3483], ["Ti", "2a", 0.75, 0.25, 0], ["Si", "2c", 0.25, 0.25, 0.7608]], "relaxed_in": "r²SCAN", "starting_structure": "a calculated one from the Materials Project"}, "ground_state": {"method": "r²SCAN", "program": "our DFT code", "energy_above_hull_meV_per_atom": 0, "magnetic_order_without_4f_moments": "ferromagnetic"}, "notes_on_the_results": {"notes": ["The free electrons' plasma energy is 2.82 eV (3.2 across c and 1.8 along c). The plasmon is given for light polarised across c, where the crystal conducts best. That polarisation's ε₁ first rises through zero at 0.64 eV, but with an ε₂ of 22 that is too damped to count as a plasmon. The lowest zero that is sharp, or has little loss, is the plasmon at 15.63 eV.", "Up to 8 eV, the mean ε₂ of the transitions between bands has local peaks of 24 at 1.2 eV, 20 at 2.0 eV and 9.1 at 7.1 eV. For light polarised across c, the ε₂ of the transitions between bands is already over 1 at 0.3 eV, the lowest energy that is looked at, so no onset is given. A clear window, in which it stays under 1 just above the plasmon, is looked for only where the plasmon lies under 5 eV.", "At 633 nm, depending on the polarisation, it reflects 50% across c and 44% along c, a contrast of 5 points by the unrounded values.", "Between 0.5 and 5 eV, a small sphere of it in water absorbs with its most prominent peak at 1.64 eV, where its cross-section for each volume is 8.6 μm² per μm³ and ε is 0.53 + 13i for the polarisation that absorbs most. By 5 eV that cross-section has risen further, to 52. The sphere's plasmon needs ε₁ near −3.5 and a small ε₂.", "From 6.32 eV to 6.95 eV, ε₁ is negative for one polarisation and positive for another, and that is the widest of several such stretches. But to count as hyperbolic it has to be larger in size than ε₂ in both, and no such range is 0.05 eV wide. Within that stretch it comes nearest at 6.72 eV, where ε is 1.3 + 8.0i across c and −0.57 + 8.5i along c."]}, "run_times": {"this_property": ["Our DFT code, r²SCAN single point with independent-particle optics (6 atoms, 720 k-points, 56 empty bands, spin-polarised): 13 min on 4 vCPUs (AMD EPYC)."]}}